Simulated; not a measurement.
{"material": "amorphous Hf₅₆Ta₂₃Y₂₁ oxide", "family": "amorphous high-κ oxides", "design": {"base": "Hf", "second": "Ta", "second_percent": 23, "third": "Y", "third_percent": 21, "fourth": null, "fourth_percent": 0, "nitrogen": 0}, "nominal_atomic_percent": {"Hf": 18.6, "O": 66.78, "Ta": 7.64, "Y": 6.98}, "method": "One cell of this glass, which learned potentials quenched from the melt and DFT then relaxed. One cell's values scatter about the glass's. Springs kept the hot anions from pairing. So fast a quench leaves more disorder than a real glass has, and the composition may really crystallise or unmix. VASP then calculated the cells in r²SCAN+rVV10 at one k-point, without spin. A cell counts as relaxed if no force is over 0.15 eV/Å. A learned potential proposes how the ions follow a strain or a field, and directions in which it slides are pinned. That can leave one cell's modulus a fifth too high. The moduli are Voigt's averages, an upper bound. Neighbours are counted within 1.32 times the cation's usual distance to its three nearest anions, and their means are over the cations. The mean bond length averages each kind of bond's median. The formation energy is from the elements' crystals and molecules, whose runs had their own cutoff and k-meshes, with no correction. The electrons' responses are plain r²SCAN's. The spectrum is of independent electrons on a finer mesh, with the empty bands raised by HSE06's shift. Tauc's line is fitted where α is 30,000 to 200,000 per cm, and no gap is given where it ends well below the cells' lowest transitions. The index is at 633 nm, from ε∞ in a finite field, with that spectrum's dispersion.", "check_against_measurements": {"summary": "Against measurements on dense films and bulk glasses of oxides and oxynitrides, this method's mean error, and its root-mean-square error in a change, were: density 1% low and 5% (45 cases); Young's modulus 18% low and 21% (29 cases); index 1% high and 3% (34 cases); dielectric constant κ 3% low and 37% (76 cases); Tauc gap 13% low and 23% (31 cases, and 1 with no value). Over amorphous materials of all sorts, they were 1% high and 2% for 50 bond lengths, and 1% high and 13% for 53 coordination numbers. No formation energy or thermal conductivity was compared.", "properties": {"density": {"bar": "met", "least_change_taken_as_resolved": "12%"}, "Young's modulus": {"bar": "missed, with an error in a change of 21% (23% among films), against a bar of 11% and 64% for predicting no change", "least_change_taken_as_resolved": "26%"}, "refractive index": {"bar": "missed, with an error in a change of 4.1% among films, against a bar of 3.5% and 19% for predicting no change", "least_change_taken_as_resolved": "7%"}, "dielectric constant κ": {"bar": "missed, with an error in a change of 37% (45% among films), against a bar of 15% and 90% for predicting no change", "least_change_taken_as_resolved": "57%"}, "Tauc gap": {"bar": "missed, with an error in a change of 23%, against a bar of 9% and 39% for predicting no change", "least_change_taken_as_resolved": "26%"}, "mean bond length": {"bar": "missed, with an error in a change of 2.7% among films, against a bar of 2% and 22% for predicting no change", "least_change_taken_as_resolved": "4%"}, "mean coordination number": {"bar": "missed, with an error in a change of 13% (15% among films), against a bar of 10% and 69% for predicting no change", "least_change_taken_as_resolved": "17%"}}}, "atoms_in_the_cell": {"Hf": 18, "O": 64, "Ta": 7, "Y": 7}, "density_g_per_cm3": 8.193, "youngs_modulus_gpa": 122.29, "mean_coordination": 6.219, "mean_bond_length_angstrom": 2.115, "formation_energy_ev_per_atom": -3.59, "bulk_modulus_gpa": 112.675, "shear_modulus_gpa": 46.353, "failures": [], "structure_from_the_learned_potential": {"cubic_cell_side_angstrom": 10.775, "positions_angstrom": {"Hf": [[10.333, 3.329, 7.88], [9.346, 9.328, 7.004], [6.353, 0.022, 1.822], [7.211, 3.364, 9.117], [3.449, 6.312, 4.784], [9.738, 1.657, 0.371], [3.789, 9.221, 3.089], [7.459, 1.517, 6.215], [9.013, 10.066, 3.805], [1.692, 4.118, 1.823], [7.758, 3.631, 2.664], [1.317, 8.051, 8.398], [0.984, 7.33, 2.613], [3.867, 8.274, 0.005], [9.739, 5.417, 0.409], [5.183, 6.349, 8.369], [4.779, 1.372, 9.562], [6.87, 9.603, 9.092]], "O": [[7.041, 5.37, 7.671], [5.845, 4.347, 2.34], [8.792, 0.927, 4.886], [0.248, 10.647, 0.331], [2.527, 8.474, 1.627], [3.399, 1.654, 8.064], [4.51, 6.503, 0.822], [1.992, 5.399, 5.797], [9.708, 5.115, 6.95], [1.58, 3.705, 8.41], [5.503, 8.087, 9.437], [2.174, 8.017, 4.16], [6.246, 5.253, 9.975], [3.965, 9.654, 5.357], [2.088, 8.092, 6.633], [2.941, 2.802, 2.644], [7.082, 6.761, 4.451], [2.427, 5.743, 2.991], [8.846, 6.804, 9.98], [0.825, 4.587, 0.029], [2.217, 10.769, 6.789], [8.637, 4.714, 4.155], [10.659, 9.837, 5.431], [9.084, 3.459, 1.21], [2.457, 9.233, 9.613], [5.02, 9.17, 1.395], [9.114, 4.478, 9.34], [4.999, 6.792, 6.433], [5.984, 0.207, 5.829], [0.797, 6.214, 9.019], [6.021, 2.251, 7.935], [0.528, 3.064, 6.142], [10.724, 7.512, 0.78], [6.777, 2.934, 4.86], [8.115, 5.651, 1.776], [0.159, 9.737, 8.272], [4.508, 0.438, 2.708], [8.467, 2.75, 7.44], [8.071, 1.96, 10.126], [4.449, 4.554, 4.933], [5.07, 10.452, 8.225], [0.59, 2.354, 1.588], [8.531, 8.26, 2.273], [10.715, 9.319, 2.709], [10.671, 1.902, 9.346], [10.267, 6.995, 4.125], [4.74, 7.669, 3.846], [3.146, 0.982, 10.664], [8.478, 9.406, 10.336], [8.386, 8.837, 5.275], [6.927, 9.883, 3.476], [3.214, 4.334, 0.31], [0.056, 5.353, 2.314], [10.115, 7.528, 7.472], [8.79, 0.143, 1.739], [3.922, 4.714, 8.278], [2.165, 10.524, 3.757], [7.957, 10.644, 7.667], [7.653, 8.006, 7.788], [5.523, 2.977, 10.532], [6.115, 0.101, 10.519], [3.224, 6.841, 9.26], [3.885, 1.891, 5.493], [6.756, 1.912, 2.38]], "Ta": [[9.804, 9.257, 0.899], [2.247, 5.079, 9.452], [1.739, 9.577, 5.384], [8.544, 6.699, 3.326], [5.111, 4.773, 0.64], [4.208, 0.398, 6.608], [8.769, 6.351, 8.2]], "Y": [[10.764, 4.932, 5.088], [4.852, 2.49, 3.634], [6.152, 8.673, 5.28], [6.532, 4.973, 5.561], [2.138, 0.874, 1.841], [1.599, 0.483, 9.052], [2.857, 3.493, 6.591]]}}, "structure_relaxed_by_dft": {"cubic_cell_side_angstrom": 10.748, "positions_angstrom": {"Hf": [[10.312, 3.326, 7.858], [9.333, 9.298, 6.95], [6.369, 0.015, 1.808], [7.189, 3.383, 9.08], [3.445, 6.319, 4.823], [9.682, 1.64, 0.371], [3.804, 9.205, 3.08], [7.443, 1.512, 6.193], [9.009, 10.019, 3.769], [1.685, 4.098, 1.828], [7.728, 3.626, 2.697], [1.311, 8.012, 8.367], [0.999, 7.303, 2.607], [3.86, 8.278, 0.004], [9.689, 5.399, 0.441], [5.163, 6.329, 8.38], [4.766, 1.373, 9.541], [6.856, 9.586, 9.046]], "O": [[7.036, 5.379, 7.68], [5.824, 4.34, 2.353], [8.776, 0.892, 4.881], [0.245, 10.61, 0.316], [2.529, 8.459, 1.619], [3.393, 1.652, 8.04], [4.487, 6.498, 0.798], [1.984, 5.402, 5.834], [9.683, 5.096, 6.924], [1.58, 3.644, 8.414], [5.484, 8.076, 9.407], [2.177, 7.993, 4.146], [6.25, 5.256, 9.974], [3.947, 9.627, 5.349], [2.123, 8.055, 6.615], [2.917, 2.777, 2.651], [7.009, 6.729, 4.466], [2.415, 5.719, 3.017], [8.832, 6.809, 9.979], [0.813, 4.613, 0.046], [2.202, 10.741, 6.782], [8.62, 4.746, 4.179], [10.635, 9.804, 5.387], [9.033, 3.45, 1.212], [2.443, 9.216, 9.573], [5.031, 9.139, 1.391], [9.093, 4.481, 9.32], [4.985, 6.773, 6.442], [5.951, 0.244, 5.762], [0.749, 6.16, 8.938], [5.997, 2.271, 7.887], [0.536, 3.047, 6.123], [10.733, 7.468, 0.762], [6.802, 2.937, 4.803], [8.094, 5.658, 1.821], [0.147, 9.705, 8.229], [4.51, 0.433, 2.684], [8.44, 2.761, 7.418], [8.018, 1.963, 10.097], [4.432, 4.543, 4.948], [5.085, 10.437, 8.185], [0.568, 2.349, 1.559], [8.533, 8.245, 2.257], [10.714, 9.307, 2.671], [10.608, 1.893, 9.321], [10.266, 6.991, 4.118], [4.729, 7.651, 3.861], [3.134, 0.986, 10.638], [8.458, 9.415, 10.284], [8.4, 8.728, 5.204], [6.911, 9.835, 3.471], [3.194, 4.324, 0.322], [0.051, 5.323, 2.331], [10.11, 7.507, 7.405], [8.756, 0.133, 1.723], [3.92, 4.699, 8.288], [2.169, 10.496, 3.745], [7.923, 10.617, 7.589], [7.662, 8.004, 7.762], [5.489, 2.988, 10.495], [6.089, 0.096, 10.483], [3.177, 6.824, 9.247], [3.852, 1.894, 5.468], [6.749, 1.906, 2.359]], "Ta": [[9.789, 9.194, 0.868], [2.218, 5.056, 9.434], [1.75, 9.546, 5.367], [8.509, 6.709, 3.383], [5.094, 4.761, 0.651], [4.189, 0.412, 6.589], [8.779, 6.334, 8.19]], "Y": [[0.013, 4.924, 5.063], [4.839, 2.466, 3.623], [6.146, 8.655, 5.297], [6.515, 4.949, 5.58], [2.103, 0.847, 1.829], [1.576, 0.489, 9.029], [2.85, 3.488, 6.577]]}}, "run_times": ["melt and quench on the learned potential PET-MAD-S 1.6 (with VASP's single points, to correct its pressure), 6 runs (96 to 102 atoms): 3,623 to 5,974 s each on 4 vCPUs (Intel Xeon).", "r²SCAN+rVV10 relaxation in VASP, 6 runs (96 to 102 atoms): 300 to 687 s each on 16 vCPUs (AMD EPYC, Intel Xeon).", "r²SCAN response to a field in VASP, 4 runs (97 to 102 atoms): 951 to 2,347 s each on 16 vCPUs (AMD EPYC, Intel Xeon).", "r²SCAN+rVV10 force constants in VASP, 4 runs (97 to 102 atoms): 573 to 809 s each on 16 vCPUs (AMD EPYC).", "r²SCAN+rVV10 elastic constants in VASP, 6 runs (96 to 102 atoms): 929 to 1,667 s each on 16 vCPUs (AMD EPYC, Intel Xeon).", "HSE06 levels in VASP, 4 runs (97 to 102 atoms): 278 to 382 s each on 16 vCPUs (AMD EPYC).", "r²SCAN optical spectrum in VASP, 4 runs (97 to 102 atoms): 743 to 1,313 s each on 16 vCPUs (AMD EPYC, Intel Xeon)."]}